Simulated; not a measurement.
{"material": "amorphous Nb₁₈Te₈₂ oxide", "family": "optical oxide films and glasses", "design": {"base": "Te", "second": "Nb", "second_percent": 18, "third": null, "third_percent": 0, "fourth": null, "fourth_percent": 0}, "nominal_atomic_percent": {"Nb": 5.83, "O": 67.64, "Te": 26.54}, "method": "The learned potential PET-MAD-S 1.6 cooled 6 melts of about 102 atoms (starting temperature 2800 to 3100 K) at 61 to 69 K/ps, with its pressure corrected to DFT's, to 45% of their starting temperature, and then to 300 K in a few ps. r²SCAN+rVV10 then relaxed each glass's atoms and volume at 0 K. Springs kept the hot anions from pairing. So fast a quench leaves more disorder than a real glass has, and the composition may really crystallise or unmix. VASP then calculated the cells in r²SCAN+rVV10 at one k-point, without spin. A cell counts as relaxed if no force is over 0.15 eV/Å. A learned potential proposes how the ions follow a strain or a field, and directions in which it slides are pinned. That can leave one cell's modulus a fifth too high. The moduli are Voigt's averages, an upper bound. Neighbours are counted within 1.32 times the cation's usual distance to its three nearest anions, and their means are over the cations. The mean bond length averages each kind of bond's median. The formation energy is from the elements' crystals and molecules, whose runs had their own cutoff and k-meshes, with no correction. The electrons' responses are plain r²SCAN's. The spectrum is of independent electrons on a finer mesh, with the empty bands raised by HSE06's shift. Tauc's line is fitted where α is 30,000 to 200,000 per cm, and no gap is given where it ends well below the cells' lowest transitions. The index is at 633 nm, from ε∞ in a finite field, with that spectrum's dispersion.", "check_against_measurements": {"summary": "Against measurements on dense films and bulk glasses of oxides and oxynitrides, this method's mean error, and its root-mean-square error in a change, were: density 1% low and 5% (45 cases); Young's modulus 18% low and 21% (29 cases); index 1% high and 3% (34 cases); dielectric constant κ 3% low and 37% (76 cases); Tauc gap 13% low and 23% (31 cases, and 1 with no value). Over amorphous materials of all sorts, they were 1% high and 2% for 50 bond lengths, and 1% high and 13% for 53 coordination numbers. No formation energy or thermal conductivity was compared.", "properties": {"density": {"bar": "met", "least_change_taken_as_resolved": "12%"}, "Young's modulus": {"bar": "missed, with an error in a change of 21% (23% among films), against a bar of 11% and 64% for predicting no change", "least_change_taken_as_resolved": "26%"}, "refractive index": {"bar": "missed, with an error in a change of 4.1% among films, against a bar of 3.5% and 19% for predicting no change", "least_change_taken_as_resolved": "7%"}, "dielectric constant κ": {"bar": "missed, with an error in a change of 37% (45% among films), against a bar of 15% and 90% for predicting no change", "least_change_taken_as_resolved": "57%"}, "Tauc gap": {"bar": "missed, with an error in a change of 23%, against a bar of 9% and 39% for predicting no change", "least_change_taken_as_resolved": "26%"}, "mean bond length": {"bar": "missed, with an error in a change of 2.7% among films, against a bar of 2% and 22% for predicting no change", "least_change_taken_as_resolved": "4%"}, "mean coordination number": {"bar": "missed, with an error in a change of 13% (15% among films), against a bar of 10% and 69% for predicting no change", "least_change_taken_as_resolved": "17%"}}}, "density_g_per_cm3": {"mean": 5.423, "standard_error": 0.029, "cells": 6}, "youngs_modulus_gpa": {"mean": 52.318, "standard_error": 2.25, "cells": 6}, "refractive_index": {"mean": 2.206, "standard_error": 0.016, "cells": 4}, "static_dielectric_constant": {"mean": 25.668, "standard_error": 2.226, "cells": 4}, "tauc_gap_ev": {"mean": 3.527, "standard_error": 0.143, "cells": 4}, "mean_coordination": {"mean": 4.394, "standard_error": 0.016, "cells": 6}, "mean_bond_length_angstrom": {"mean": 1.973, "standard_error": 0.004, "cells": 6}, "formation_energy_ev_per_atom": {"mean": -1.454, "standard_error": 0.003, "cells": 6}, "reuss_lower_bound_on_youngs_modulus_gpa": 46.847, "neighbours": {"Nb": {"O": {"number": 5.917, "median_distance_angstrom": 2.002}}, "O": {"Nb": {"number": 0.514, "median_distance_angstrom": 2.002}, "Te": {"number": 1.587, "median_distance_angstrom": 1.963}}, "Te": {"O": {"number": 4.056, "median_distance_angstrom": 1.963}}}, "spectrum": {"note": "Near and below the gap it includes the defect states that so fast a quench leaves.", "photon_energy_ev": [2.5, 3.0, 3.5, 4.0, 4.5, 5.0, 5.5, 6.0, 6.5], "epsilon_2": [0.0, 0.0, 0.062, 0.52, 1.852, 3.339, 4.764, 5.784, 5.971]}, "notes_on_the_results": {"remarks": ["HSE06's highest filled and lowest empty levels at Γ, which may be a defect's, lie 3.32, 3.54, 4.00, 3.74 eV apart in the cells. It puts the six levels on each side of the gap 0.89 eV further apart, on average, than r²SCAN does.", "Tauc's line is fitted to the cells' mean r²SCAN spectrum of independent electrons, raised by that much, where α is 30,000 to 200,000 cm⁻¹. α first reaches 10,000 cm⁻¹ at 3.75 eV and 100,000 cm⁻¹ at 4.35 eV.", "The cells' own indices are 2.247, 2.177, 2.187, 2.215, and those cells' mean density is 5.398 g/cm³."]}, "run_times": ["melt and quench on the learned potential PET-MAD-S 1.6 (with VASP's single points, to correct its pressure), 6 runs (102 atoms): 7,431 to 10,357 s each on 4 vCPUs (AMD EPYC).", "r²SCAN+rVV10 relaxation in VASP, 6 runs (102 atoms): 484 to 2,838 s each on 16 vCPUs (AMD EPYC).", "r²SCAN response to a field in VASP, 4 runs (102 atoms): 1,332 to 3,341 s each on 16 vCPUs (AMD EPYC, Intel Xeon).", "r²SCAN+rVV10 force constants in VASP, 4 runs (102 atoms): 580 to 1,108 s each on 16 vCPUs (AMD EPYC, Intel Xeon).", "r²SCAN+rVV10 elastic constants in VASP, 6 runs (102 atoms): 1,044 to 1,710 s each on 16 vCPUs (AMD EPYC).", "HSE06 levels in VASP, 4 runs (102 atoms): 254 to 535 s each on 16 vCPUs (AMD EPYC, Intel Xeon).", "r²SCAN optical spectrum in VASP, 4 runs (102 atoms): 817 to 1,224 s each on 16 vCPUs (AMD EPYC)."]}